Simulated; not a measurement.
{"formula": "BaNbO2N", "space_group": "P4mm", "property": "Seebeck coefficient against doping and temperature", "of": {"carriers": "electrons"}, "method": {"name": "Boltzmann equation at a constant relaxation time, on r²SCAN's bands with spin–orbit coupling", "program": "The DFT code and BoltzTraP2 26.3.1", "known_error": "In our only tests with gaps over 1 eV in r²SCAN, on three oxides and TiCoSb, whose gaps reach 2.2 eV, it fell short of all 14 measured coefficients, typically by a third."}, "notes": ["BoltzTraP2 interpolated the bands from 479 k-points that symmetry leaves distinct, and misses further points near the edges by about 1 meV.", "Each mass is that of one parabolic band with as many electrons and the same conductivity or Seebeck coefficient.", "While one sign of carrier conducts, the coefficient depends on how the relaxation time changes with energy, and not on its length. The second set of values has scattering in proportion to the density of states, which in doped crystals missed measurements by more, nearly always falling short, and sometimes had the wrong sign.", "The highest power factor is sought among the dopings of 10¹⁷ to 10²¹ per cm³ that give the coefficient the carriers' own sign, and leave the Fermi level within 0.5 eV of the gap.", "Doping only moves the Fermi level in the static crystal's bands, which is crude at 10²¹ per cm³. Phonon drag and polarons are left out, and whether the crystal can be so doped or so heated isn't calculated.", "The remaining notes are on the crystal's structure and ground state.", "The gap in r²SCAN is typically 20 to 30% too narrow, by our tests."], "caution": "Some of these results are doubtful; see the notes after them.", "structure": {"cell": {"a": 4.051, "c": 4.468}, "sites": [["Ba", "1a", 0, 0, 0], ["Nb", "1b", 0.5, 0.5, 0.4876], ["O", "2c", 0.5, 0, 0.5597], ["N", "1b", 0.5, 0.5, 0.0855]], "relaxed_in": "r²SCAN", "starting_structure": "a calculated one from the Open Quantum Materials Database"}, "values": {"net_doping_per_cm3": [1e+18, 1e+19, 1e+20, 1e+21], "seebeck_coefficient_microvolt_per_K": {"300 K": [-508, -313, -140, -26], "600 K": [-600, -403, -212, -52], "900 K": [-646, -448, -253, -76]}, "seebeck_coefficient_with_scattering_by_density_of_states_microvolt_per_K": {"300 K": [-448, -255, -96, -22], "600 K": [-552, -356, -175, -44], "900 K": [-610, -412, -222, -63]}, "seebeck_coefficient_by_axis_microvolt_per_K": {"a": {"300 K": [-509, -314, -141, -26], "600 K": [-601, -404, -212, -53], "900 K": [-647, -449, -253, -76]}, "c": {"300 K": [-478, -281, -98, -13], "600 K": [-546, -348, -154, -28], "900 K": [-587, -389, -194, -49]}}, "conductivity_over_relaxation_time_1e18_per_ohm_m_s": {"300 K": [0.048, 0.48, 4.7, 42], "600 K": [0.047, 0.47, 4.6, 41], "900 K": [0.045, 0.45, 4.4, 40]}, "conductivity_over_relaxation_time_by_axis_1e18_per_ohm_m_s": {"a": {"300 K": [0.071, 0.71, 7.0, 62], "600 K": [0.069, 0.69, 6.8, 61], "900 K": [0.067, 0.67, 6.6, 60]}, "c": {"300 K": [0.003, 0.029, 0.24, 0.61], "600 K": [0.002, 0.02, 0.17, 0.62], "900 K": [0.0015, 0.015, 0.13, 0.61]}}, "fermi_level_above_the_conduction_band_bottom_eV": {"300 K": [-0.08, -0.02, 0.06, 0.31], "600 K": [-0.23, -0.11, 0.03, 0.31], "900 K": [-0.39, -0.21, -0.02, 0.31]}, "conductivity_mass_in_electron_masses": {"300 K": [0.58, 0.58, 0.59, 0.68], "600 K": [0.61, 0.61, 0.61, 0.69], "900 K": [0.63, 0.63, 0.63, 0.7]}, "seebeck_mass_in_electron_masses": {"300 K": [1.1, 1.1, 1.2, 0.88], "600 K": [1.1, 1.1, 1.1, 0.88], "900 K": [1.1, 1.1, 1.1, 0.87]}, "highest_power_factor_over_relaxation_time_1e10_W_per_m_K2_s": {"300 K": 9.4, "600 K": 23, "900 K": 35}, "doping_at_that_power_factor_per_cm3": {"300 K": 1e+20, "600 K": 2e+20, "900 K": 3e+20}, "seebeck_coefficient_at_that_power_factor_microvolt_per_K": {"300 K": -119, "600 K": -153, "900 K": -162}, "gap_of_these_bands_eV": 1.81}, "ground_state": {"method": "r²SCAN", "program": "dft", "energy_above_hull_meV_per_atom": 25, "magnetic_order": "none"}, "notes_on_the_results": {"notes": ["The bands have a gap of 1.81 eV, against a gap of 1.83 eV without spin–orbit coupling.", "Within 0.3 eV of their bottom, the conduction bands have minima at Γ (one valley).", "The values without an axis are for grains of all orientations side by side. It can conduct under 5% as well along c as it does at best, so the coefficient there is of little use.", "The remaining notes are on the crystal's structure and ground state.", "The crystal lies 25 meV per atom above another structure of this formula, one from our own calculations in space group Pmc2_1."]}, "run_times": {"this_property": ["r²SCAN+SOC single point with band energies (5 atoms, 128 k-points, bands at 60 k-points): 21 s on 4 vCPUs (Intel Xeon).", "r²SCAN+SOC single point with band energies, 2 runs (5 atoms, 128 k-points): 8 s (bands at 245 k-points) and 24 s (bands at 214 k-points) on 16 vCPUs.", "BoltzTraP2, band interpolation and Boltzmann transport (5 atoms, 10 bands, 479 irreducible k-points): 12 s on 4 vCPUs (AMD EPYC).", "BoltzTraP2, band interpolation and search for valleys (5 atoms, 10 bands, 479 irreducible k-points): 7 s on 4 vCPUs (AMD EPYC).", "Together these used 11 vCPU-minutes."]}}